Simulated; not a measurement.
{"formula": "Cs2Ce2O5", "space_group": "C2/m", "property": "effective masses", "method": {"name": "r²SCAN without spin–orbit coupling or phonons, as the bare bands' conductivity masses, averaged over each edge's carriers at 300 K", "program": "The DFT code and BoltzTraP2 26.3.1"}, "notes": ["A carrier's mass is the harmonic mean over directions.", "The distance to the next band is the least at one k-point, among the states within 0.1 eV of the edge.", "A density-of-states mass gives the effective density of states at 300 K, and can lie under the conductivity mass where a band isn't parabolic.", "Values are capped at 50 mₑ. A heavier mass is only rough, and the interpolation's noise can make it far too light.", "Coordinates of k are in the reciprocal axes of the conventional cell.", "The remaining notes are on the crystal's structure and ground state.", "The gap in r²SCAN is typically 20 to 30% too narrow, by our tests."], "caution": "Some of these results are doubtful; see the notes after them.", "values": {"electron_mass_mₑ": 32, "electron_masses_by_direction_mₑ": {"along b": 11, "along a": "over 50", "normal to the ab plane": "over 50"}, "electron_density_of_states_mass_mₑ": 23, "effective_density_of_conduction_states_at_300_K_per_cm3": 2.7e+21, "conduction_bottom_at": "zone-boundary point k = (0, 0, 0.5)", "distance_to_the_next_conduction_band_eV": 0.01, "hole_mass_mₑ": 3.8, "hole_masses_by_direction_mₑ": {"at 8° from a": 2.0, "along b": 6.1, "at 8° from the normal to the ab plane": 7.5}, "hole_density_of_states_mass_mₑ": 3.9, "effective_density_of_valence_states_at_300_K_per_cm3": 1.9e+20, "valence_top_at": "zone-boundary point k = (0, 0, 0.5)", "distance_to_the_next_valence_band_eV": 0.0}, "structure": {"cell": {"a": 13.27, "b": 4.355, "c": 7.466, "beta": 100.33}, "sites": [["Cs", "4i", 0.3902, 0, 0.6424], ["Ce", "4i", 0.1442, 0, 0.8971], ["O", "2a", 0, 0, 0], ["O", "4i", 0.1347, 0, 0.6301], ["O", "4i", 0.3174, 0, 0.0233]], "relaxed_in": "r²SCAN", "starting_structure": "a calculated one from the Alexandria database"}, "ground_state": {"method": "r²SCAN", "program": "dft", "energy_above_hull_meV_per_atom": 97, "magnetic_order": "none"}, "notes_on_the_results": {"notes": ["Electrons, whose edge lies at the zone-boundary point k = (0, 0, 0.5): 11.4 mₑ along b, 150 along a and 4300 normal to the ab plane, with a harmonic mean of 31.8. Their density-of-states mass, with all bands and valleys, is 22.6 mₑ. At the edge's own wavevector, the next band lies 0.04 eV higher. Among the states within 0.1 eV of the edge, that vertical distance falls to about 0.01 eV.", "With spin–orbit coupling the conduction bottom is at Γ, so the electrons' masses may differ from these.", "The conduction band may be cerium's 4f, which r²SCAN misplaces."], "on_the_method": {"known_error": "We have no test on bands as narrow as its electrons' and holes', whose masses depend strongly on the functional, and whose real carriers often hop as small polarons."}}, "run_times": {"this_property": ["r²SCAN single point with band energies (9 atoms, 48 k-points, bands at 82 k-points): 28 s on 4 vCPUs (Intel Xeon).", "r²SCAN single point with band energies, 3 runs (9 atoms, 48 k-points): from 11 s to 17 s (both of those: bands at 320 k-points) on 16 vCPUs (Intel Xeon), summing to 40 s.", "BoltzTraP2, band interpolation and Boltzmann transport (9 atoms, 15 bands, 335 irreducible k-points): 8 s on 4 vCPUs (AMD EPYC).", "Together these used 13 vCPU-minutes."]}}